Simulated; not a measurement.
{"formula": "HfTiMnFe", "space_group": "F-43m", "property": "magnetocrystalline anisotropy and orbital moments", "method": {"name": "r²SCAN with spin–orbit coupling, by second variation with a local stand-in for r²SCAN's exchange–correlation kernel in the spins' response", "program": "dft", "known_error": "We haven't tested its orbital moments against measurements."}, "notes": ["Orbital moments are means over a site's atoms, within atomic spheres, in second variation, and positive where parallel to the atom's spin.", "The finest k-mesh has 729 points, with 47 empty bands and a smearing of 0.1 eV.", "The remaining notes are on the crystal's structure and ground state.", "r²SCAN puts the magnetic metals Cr, Fe and Co too low in energy beside many of their compounds, so one that has been made can seem unstable, most of all where that element is among its competing phases.", "r²SCAN can give a metal moments that are too large, or that the real one lacks, and can choose the wrong order."], "structure": {"cell": {"a": 6.313}, "sites": [["Hf", "4a", 0, 0, 0], ["Ti", "4b", 0.5, 0.5, 0.5], ["Mn", "4c", 0.25, 0.25, 0.25], ["Fe", "4d", 0.75, 0.75, 0.75]], "relaxed_in": "r²SCAN", "starting_structure": "a calculated one from the Alexandria database"}, "values": {"anisotropy_constant_MJ_per_m3": null, "spin_magnetisation_T": 0.52, "orbital_moments_μB": {"spins along a": {"Hf": -0.023, "Ti": -0.035, "Mn": -0.018, "Fe": 0.045}}}, "ground_state": {"method": "r²SCAN", "program": "dft", "energy_above_hull_meV_per_atom": 101, "magnetic_order": "ferrimagnetic"}, "notes_on_the_results": {"notes": ["Spin–orbit coupling is added to the collinear state by second variation. In r²SCAN the spin moments within atomic spheres are Hf −0.40, Ti −1.14, Mn 3.09, Fe 2.25 μB.", "The crystal and its order are cubic, so to second order in the coupling no direction is favoured. The fourth-order constant that is left isn't calculated. In a metal it is usually some hundredths of a MJ/m³, but can be much more where an atom has a large orbital moment."]}, "run_times": {"this_property": ["r²SCAN single point with force-theorem magnetic anisotropy (4 atoms, 9×9×9 k-mesh, spin-polarised): 35 s on 4 vCPUs (Intel Xeon)."]}}